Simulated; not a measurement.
{"formula": "NH4Ho(SO4)2·H2O", "space_group": "P2_1/c", "property": "Bader charges", "method": {"name": "r²SCAN, with Bader's analysis of the density", "program": "our DFT code", "known_error": "In our tests on ten compounds of lanthanides with 4f in the core, our DFT code's charge on the lanthanide was 0.03 to 0.08 e higher than VASP's, and no other element's differed by more."}, "notes": ["Sites are numbered by element in the order of the structure's list, and are given only where an element's atoms differ by 0.05 e or more.", "A Bader charge is not an oxidation state: in a salt it's usually smaller, and in an alloy it also counts how the atoms share the space.", "Our own script averages the atoms' charges, and gives any maximum of the density on a bond between two like atoms of a non-metal or metalloid to those atoms.", "The remaining notes are on the crystal's structure and ground state.", "Ho is calculated as trivalent, with its 4f electrons held in the core, so their moment and levels are left out. Its PAW file is pslibrary's, regenerated with an added f projector that was set by agreement with VASP.", "The gap in r²SCAN is usually too narrow, but the 4f levels that are left out, above all Pr's and Tb's, can really lie inside a wide gap, and make the real one narrower still."], "values": {"mean_charges_e": {"N": -1.15, "H": 0.55, "Ho": 2.35, "S": 4.1, "O": -1.41}, "charges_of_unlike_sites_e": {"H1": 0.51, "H2": 0.49, "H3": 0.48, "H4": 0.53, "H5": 0.64, "H6": 0.64, "O1": -1.42, "O2": -1.43, "O3": -1.44, "O4": -1.42, "O5": -1.24, "O6": -1.44, "O7": -1.44, "O8": -1.42, "O9": -1.44}, "mean_basin_volumes_Å3": {"N": 14.8, "H": 2.4, "Ho": 12.6, "S": 3.4, "O": 15.2}}, "structure": {"cell": {"a": 10.159, "b": 8.322, "c": 10.256, "beta": 119.44}, "sites": [["N", "4e", 0.2079, 0.1677, 0.1771], ["H", "4e", 0.1, 0.1722, 0.1607], ["H", "4e", 0.232, 0.0564, 0.1523], ["H", "4e", 0.2173, 0.2485, 0.6097], ["H", "4e", 0.2834, 0.1985, 0.2868], ["H", "4e", 0.3108, 0.5251, 0.4679], ["H", "4e", 0.4374, 0.5609, 0.6283], ["Ho", "4e", 0.2549, 0.6384, 0.0376], ["S", "4e", 0.0589, 0.6365, 0.1832], ["S", "4e", 0.4944, 0.2062, 0.5989], ["O", "4e", 0.0744, 0.7421, 0.5849], ["O", "4e", 0.0795, 0.7132, 0.3219], ["O", "4e", 0.0946, 0.0654, 0.3945], ["O", "4e", 0.1757, 0.5141, 0.2137], ["O", "4e", 0.3329, 0.5869, 0.5569], ["O", "4e", 0.3758, 0.6231, 0.9004], ["O", "4e", 0.4012, 0.0884, 0.626], ["O", "4e", 0.4035, 0.2079, 0.9583], ["O", "4e", 0.4466, 0.6789, 0.2745]], "relaxed_in": "r²SCAN", "starting_structure": "a measured one from the Crystallography Open Database"}, "ground_state": {"method": "r²SCAN", "program": "our DFT code", "energy_above_hull_meV_per_atom": 0, "magnetic_order_without_4f_moments": "none"}, "run_times": {"this_property": ["Our DFT code, r²SCAN single point with Bader charges (76 atoms, 60 k-points): 83 s on 16 vCPUs (AMD EPYC)."]}}